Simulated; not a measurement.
{"formula": "KNaTiF6", "space_group": "P312", "property": "refractive index and optical absorption", "method": {"name": "r²SCAN by independent particles, moved to HSE06's gap, without excitons, local fields, phonons or spin–orbit coupling", "program": "our DFT code", "known_error": "In our tests on 54 crystals with direct gaps over 1.2 eV, it missed the refractive index measured below the gap by 3% on average, while Abbe numbers were about a quarter too high, and absorption near the edge was often only half the measured."}, "notes": ["The onsets share the error of HSE06's gap. We have no test on such crystals, and in our tests on other compounds of early transition metals HSE06 was usually wider than the measured gap, mostly an edge of absorption, by 0.4 to 1.0 eV.", "The remaining notes are on the crystal's structure and ground state.", "The gap of a halide in r²SCAN is typically 25 to 35% too narrow, by our tests."], "structure": {"cell": {"a": 5.631, "c": 5.375}, "sites": [["K", "1a", 0, 0, 0], ["Na", "1d", "1/3", "2/3", 0.5], ["Ti", "1f", "2/3", "1/3", 0.5], ["F", "6l", 0.3998, 0.0522, 0.6981]], "relaxed_in": "r²SCAN", "starting_structure": "a calculated one from the Alexandria database"}, "values": {"refractive_index_at_long_wavelengths": 1.43, "electronic_permittivity": 2.04, "refractive_index_at_589_nm": 1.44, "refractive_index_at_589_nm_by_polarisation": {"across c": 1.44, "along c": 1.43}, "birefringence_at_long_wavelengths": 0.009, "birefringence_at_589_nm": 0.009, "abbe_number": 54, "onset_of_direct_absorption_at_1_per_μm_eV": 7.35, "onset_above_band_gap_eV": 0.03, "onset_of_direct_absorption_at_10_per_μm_eV": 7.64, "direct_absorption_at_589_nm_per_μm": 0, "efficiency_of_an_ideal_solar_cell_0.5_μm_thick_by_direct_absorption_percent": 0.0}, "ground_state": {"method": "r²SCAN", "program": "our DFT code", "energy_above_hull_meV_per_atom": 17, "magnetic_order": "none"}, "repeats": [{"of": "an absorption spectrum", "report": ["Optical spectrum by independent particles, in VASP with r²SCAN, on the structure that r²SCAN relaxed in our DFT code, without excitons, local fields, phonons or spin–orbit coupling. It takes from our DFT code what the highest bands add to ε₁. VASP's own direct gap at our DFT code's k-point is 5.65 eV, against 5.66 in our DFT code. VASP's spectrum is moved to the first run's gaps in HSE06, which weren't repeated here.", "It gives: Kane energy of the transition across the least direct gap, 0.00 eV; photon energy at which absorption reaches 1 per μm, 7.34 eV; height of the onset of absorption above the band gap, 0.02 eV; absorption coefficient at 589 nm, 0.00 per μm; spread of the onset of absorption between polarisations, 0.00 eV; refractive index at 589 nm, 1.45; birefringence at 589 nm, 0.011; electronic permittivity by independent particles, 2.08; Abbe number, 55.7; long-wave birefringence by independent particles, 0.010; limiting solar efficiency of a film 500 nm thick, 0.0%."]}], "notes_on_the_results": {"notes": ["Every transition is moved up by 1.68 eV, which makes the least direct gap 7.34 eV, as in HSE06. The band gap in HSE06 is 7.32 eV, and without phonons nothing is absorbed between the two.", "The transition across r²SCAN's least direct gap, at M, is forbidden or nearly so: its Kane energy 2|p|²/m is under 0.01 eV. The first transition at that point whose mean Kane energy is 1 eV or more lies 0.60 eV higher.", "The polarisations' onsets lie close together: their spread, from where one reaches 1 per μm to where all do, is 0.01 eV.", "Up to 14 eV, the mean ε₂, smoothed by 0.1 eV, has 5 peaks, of which the lowest in energy and the most prominent are 6.6 at 7.9 eV, 1.5 at 8.8 eV, 4.8 at 10.5 eV and 4.7 at 11.4 eV."]}, "run_times": {"this_property": ["Our DFT code, HSE06 single point (9 atoms, 4×4×4 k-mesh): 11 s on 16 vCPUs (Intel Xeon).", "Our DFT code, r²SCAN single point with independent-particle optics (9 atoms, 150 k-points, 74 bands, k·p interpolation between the k-points): 43 s on 4 vCPUs (Intel Xeon).", "Our DFT code, r²SCAN single point with independent-particle optics (9 atoms, 150 k-points, 1 k-point for the optics, 26 empty bands): 14 s on 4 vCPUs (Intel Xeon).", "Together these used 6.7 vCPU-minutes."]}}